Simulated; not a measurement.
{"property": "migration barrier, by several methods", "host": "LiTaO3", "host_structure": "rhombohedral", "defect": "interstitial Cl", "charge": 1, "unpaired_electrons": 0, "definition": "The highest point of the lowest path that was found on which the guest can travel without end in at least one direction, counted from the defect's lowest form (a form is a relaxed local minimum), at a fixed charge and spin. As for diffusion in equilibrium, the path needn't pass through that form, though a guest that starts there has to get out of it first. The guest may take a host atom's site while that atom stays beside it (within 3.3 Å for the lowest form, unless the path has a lower one, and about 4.7 Å on the way, or 0.3 Å more in the larger cell). It leaves out the energy to form the defect, and any trapping at others. That path is r²SCAN's, for travel in all three dimensions. A rough first look in r²SCAN tried the charges +1 and −1. This one was taken as the lowest of those over part of the gap. It needn't be the stable one at a given Fermi level.", "in_every_method": "The structures are r²SCAN's, in fixed supercells on the host's r²SCAN lattice, and the other methods' values are at those. A method shares the doubts of those that it builds on. There is no zero-point, thermal or spin–orbit term, and the two functionals have no added dispersion term. The values are for supercells with no spin polarisation, and a state with opposite moments on two parts of the defect can be lower. A charged cell has a uniform background, and no correction, which would nearly cancel in a barrier.", "check_against_measurements": "The only measured barriers of interstitials in oxides were of H, Li and He in TiO₂, SnO₂ and In₂O₃. The methods agreed far better with each other than with those. The search can miss a lower form or path, which no later method would mend, and a measured barrier can include trapping or be along a harder direction.", "methods": [{"method": "r²SCAN", "program": "dft", "how": "Plane-wave PAW DFT, on the host's r²SCAN lattice, with the supercell fixed and all atoms free. Forms were relaxed from many starts and joined by climbing-image elastic bands, in r²SCAN at 420 eV, in 80 sites with one mean-value k-point. The search then went on from its low forms and hops in 250 sites with the Γ point. In all it took 192 relaxations and 137 bands in r²SCAN. r²SCAN's barrier is from single points on the deciding structures, at 520 eV with one mean-value k-point. Those runs were made earlier, and aren't among the times below.", "known_error": "It missed 5 measured barriers in oxides by 0.42 eV on average (at worst 1.16 too low).", "barrier_eV": 0.92}, {"method": "HSE06", "program": "dft", "how": "r²SCAN's value, plus the change from r²SCAN to HSE06 in self-consistent single points, in 80 sites at 520 eV with one mean-value k-point.", "known_error": "It missed 5 measured barriers in oxides by 0.44 eV on average (at worst 1.17 too low).", "barrier_eV": 0.96}, {"method": "RPA+ on r²SCAN's orbitals", "program": "dft", "how": "r²SCAN's value, plus the change from r²SCAN to exact exchange with random-phase correlation and a local short-range correction, evaluated once on r²SCAN's orbitals. That is for the whole cell of 80 sites at 500 eV, without the cores' correlation, at the one k-point (½, ½, 0).", "known_error": "It missed 5 measured barriers in oxides by 0.47 eV on average (at worst 1.16 too low). Another k-point moved its change by up to 0.24 eV in a test with a small gap, and by 0.03 or less in four others.", "barrier_eV": 1.03, "each_run_with_its_scf": ["11.5 minutes on 32 vCPUs, with 19 GiB", "13.2 minutes on 32 vCPUs, with 19 GiB"]}, {"method": "RPA+ on HSE06's orbitals", "program": "dft", "how": "HSE06's value, plus the change from HSE06 to exact exchange with random-phase correlation and a local short-range correction, evaluated once on HSE06's orbitals. That is for the whole cell of 80 sites at 500 eV, without the cores' correlation, at the one k-point (½, ½, 0).", "known_error": "It missed 5 measured barriers in oxides by 0.47 eV on average (at worst 1.16 too low). Other k-points moved its change by up to 0.05 eV in five hops in Si and Ge.", "barrier_eV": 0.99, "each_run_with_its_scf": ["16.1 minutes on 32 vCPUs, with 28 GiB", "16.6 minutes on 32 vCPUs, with 28 GiB"]}, {"method": "CCSD(T) embedded in RPA+", "program": "dft", "how": "The value in RPA+ on HSE06's orbitals, plus the change when coupled cluster with singles, doubles and perturbative triples replaces it for 52 electrons on and around 1 Cl, 2 O, 3 Ta and 3 Li, in the same cell and at the same k-point. It keeps about 8 to 11 virtual natural orbitals for each occupied one, with an MP2 correction for more. The rest of the crystal stays in RPA+.", "known_error": "It missed 5 measured barriers in oxides by 0.46 eV on average (at worst 1.13 too low). A larger region or more virtual orbitals moved it by up to 0.03 eV in five simple closed-shell hops.", "barrier_eV": 0.98, "each_run_with_its_scf_and_rpa": ["36.6 minutes on 32 vCPUs, with 30 GiB", "39.2 minutes on 32 vCPUs, with 30 GiB"]}], "warnings_in_those_runs": {"correlation_precision": "With these settings, the correlated method runs partly below double precision."}, "structures": {"about": "r²SCAN's places in the smaller cell, in Å, of the atoms near the change, at the minimum and then at the saddle, where like atoms are paired by nearness. The saddle needn't lie beside the minimum, so the arrows needn't show a single hop, and an atom's periodic image may be nearer to the guest than the place that is shown. A star marks CCSD(T)'s region.", "unit_cell_ang": [[5.137, 0.0, 0.0], [-2.568, 4.449, 0.0], [0.0, 0.0, 13.802]], "supercell_ang": [[-5.137, 8.897, 0.0], [5.137, 8.897, 0.0], [-5.137, -2.966, -9.201]], "atoms": ["Cl* 0.00 0.00 0.00 → 0.04 -0.59 -0.29", "O* -1.48 1.78 1.70 → -0.05 0.94 0.38", "O* -0.50 1.63 2.75 → -1.25 1.49 2.40", "Ta* -1.74 3.12 3.26 → -1.78 3.09 3.25", "Li* 1.04 1.66 1.59 → 0.74 1.55 2.10", "Ta* -2.20 -0.07 1.01 → -1.97 0.07 1.05", "Li* -1.72 0.06 4.10 → -1.74 0.14 4.00", "Li* 0.94 -1.82 -0.82 → 1.28 -2.34 -0.53", "Ta* 0.92 1.70 -1.54 → 0.87 1.71 -1.47", "O -2.82 1.31 -0.13 → -2.74 1.39 -0.08", "O 0.23 3.00 -0.08 → 0.16 3.20 -0.21", "O -0.23 3.01 4.72 → -0.17 2.90 4.51", "O -0.73 -1.58 -2.35 → -0.81 -1.65 -2.41", "O 0.19 0.02 4.64 → 0.19 0.06 4.53", "O 2.40 1.42 -0.11 → 2.43 1.39 -0.18", "Li -1.74 2.96 -0.60 → -1.78 3.05 -0.73", "O -0.25 -3.09 -0.06 → -0.28 -3.16 -0.04", "O -3.46 3.37 2.32 → -3.44 3.25 2.27", "O -2.69 1.76 4.49 → -2.68 1.81 4.59", "O -3.55 0.02 2.30 → -3.42 -0.02 2.24", "O -0.98 -1.05 2.33 → -0.88 -1.17 2.28", "O -2.55 -1.53 -0.06 → -2.52 -1.48 -0.01", "O 1.49 0.15 -2.48 → 1.44 0.20 -2.52", "O -0.74 4.41 2.26 → -0.78 4.36 2.21", "O 1.82 -0.06 2.26 → 1.80 -0.09 2.21", "O 1.75 3.34 2.25 → 1.71 3.25 2.25", "O 2.74 -1.46 -0.06 → 2.85 -1.46 -0.05", "O -0.80 1.80 -2.35 → -0.83 1.77 -2.34", "Li -4.45 1.71 1.65 → -4.42 1.59 1.59", "Ta 0.81 1.62 5.51 → 0.83 1.59 5.49", "Ta -1.76 -2.92 -1.43 → -1.84 -2.90 -1.38", "Ta 0.76 -1.33 3.19 → 0.80 -1.41 3.19"]}, "run_times": ["r²SCAN single point, in the DFT code, 2 runs (81 atoms): 7 s each on 16 vCPUs (AMD EPYC).", "HSE06 single point, in the DFT code, 2 runs (81 atoms): 28 to 31 s each on 16 vCPUs (AMD EPYC).", "RPA+ single point on r²SCAN's orbitals, in the DFT code, 2 runs (81 atoms): 690 to 792 s each on 32 vCPUs (AMD EPYC).", "RPA+ single point on HSE06's orbitals, in the DFT code, 2 runs (81 atoms): 968 to 998 s each on 32 vCPUs (AMD EPYC).", "CCSD(T) within RPA+ single point on HSE06's orbitals, in the DFT code, 2 runs (81 atoms): 2,196 to 2,353 s each on 32 vCPUs (AMD EPYC)."]}